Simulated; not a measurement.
{"formula": "CuInCr4S8", "space_group": "R3m", "property": "relaxed structure and formation energy", "method": {"name": "r²SCAN", "program": "dft", "known_error": "On magnetic metals in our tests, it missed measured formation enthalpies by 0.08 eV per atom and volumes by 2% on average. Its competing phases and elements may have used any of our builds. Put on one zero, their energies agreed within 0.13 meV per atom in nine of ten, but about one magnetic run in fifty ended in another state."}, "notes": ["A learned potential took the relaxation's first steps, and DFT finished it. No distortion of lower symmetry was looked for, except any that an order of spins or orbitals brings, so the crystal may be unstable against one.", "The hull is built from a list of measured and predicted phases of these elements, in the same method. Most of those were relaxed by a learned potential and then loosely by DFT, which in a few left the potential's cell as it was.", "In our tests the cohesive energies of 22 transition metals missed by 0.4 eV per atom on average, and a compound carries its elements' errors in proportion.", "The states at the Fermi level are averaged over about 0.1 eV.", "A label such as Cr1 counts that element's sites, in the structure's order.", "The relaxed crystal is itself among the listed phases, one from the Materials Project.", "Without a U, r²SCAN can turn an insulating sulfide or selenide with moments into a metal, as r²SCAN did GaV₄S₈ in our tests, though most such metals had no gap in HSE06 either.", "r²SCAN can give a metal moments that are too large, or that the real one lacks, and can choose the wrong order."], "caution": "Some of these results are doubtful; see the notes after them.", "structure": {"cell": {"a": 7.081, "c": 17.882}, "sites": [["Cu", "3a", 0, 0, 0], ["In", "3a", 0, 0, 0.3686], ["Cr", "3a", 0, 0, 0.7447], ["Cr", "9b", 0.1631, 0.8369, 0.2063], ["S", "3a", 0, 0, 0.1309], ["S", "3a", 0, 0, 0.6121], ["S", "9b", 0.1612, 0.8388, 0.4645], ["S", "9b", 0.1705, 0.8295, 0.9471]], "relaxed_in": "r²SCAN", "before_relaxation": {"source": "a calculated one from the Materials Project", "space_group": "R3m", "cell": {"a": 7.121, "c": 17.849}, "sites": [["Cu", "3a", 0, 0, 0], ["In", "3a", 0, 0, 0.3712], ["Cr", "3a", 0, 0, 0.7468], ["Cr", "9b", 0.1625, 0.8375, 0.2083], ["S", "3a", 0, 0, 0.1329], ["S", "3a", 0, 0, 0.6148], ["S", "9b", 0.1619, 0.8381, 0.4672], ["S", "9b", 0.1709, 0.8291, 0.9483]]}}, "values": {"formation_energy_eV_per_atom": -0.865, "energy_above_hull_meV_per_atom": 111, "cohesive_energy_eV_per_atom": 4.0, "band_gap_eV": 0.0, "states_at_fermi_level_per_eV_per_atom": 0.31, "unenhanced_sommerfeld_coefficient_mJ_per_K2_per_mol_of_atoms": 0.74, "density_g_per_cm3": 4.12, "volume_Å3_per_atom": 18.49, "magnetic_order": "ferromagnetic", "kind_of_order_is_decided_in_this_method": true, "net_moment_μB_per_formula_unit": 12.0, "dimensions_of_bonding": 3, "is_polar": true, "nearest_neighbours_Å": {"Cu–S": 2.29, "Cr–S": 2.32, "In–S": 2.54}, "neighbours": {"Cu": "4 S (3 at 2.29 and 1 at 2.34 Å) [CuS₄ tetrahedron, angles 104 to 114°]", "In": "6 S (3 at 2.54 and 3 at 2.62 Å) [InS₆ octahedron, angles 82 to 96°]", "Cr1": "4 S (3 at 2.32 and 1 at 2.37 Å) [CrS₄ tetrahedron, angles 104 to 114°]", "Cr2": "6 S at 2.40 to 2.46 Å [CrS₆ octahedron, angles 85 to 94°]", "S1": "1 Cu at 2.34 Å and 3 Cr at 2.41 Å", "S2": "4 Cr (1 at 2.37 and 3 at 2.46 Å)", "S3": "3 Cr (1 at 2.32 and 2 at 2.44 Å) and 1 In at 2.62 Å", "S4": "1 Cu at 2.29 Å, 2 Cr at 2.40 Å and 1 In at 2.54 Å"}, "shortest_distances_of_other_pairs_Å": {"Cr–Cr": 3.47, "In–Cr": 3.52}, "lowest_mixture_of_other_formulas": [{"formula": "Cu3InCr8S16", "space_group": "R3m", "share_of_atoms": 0.667, "formation_energy_eV_per_atom": -0.928, "structure_is_by_analogy": true}, {"formula": "Cr2S3", "space_group": "R-3", "share_of_atoms": 0.238, "formation_energy_eV_per_atom": -1.044, "structure_is_from": "the Materials Project"}, {"formula": "InS", "space_group": "P6_3/mmc", "share_of_atoms": 0.095, "formation_energy_eV_per_atom": -0.707, "structure_is_by_analogy": true}], "energy_above_that_mixture_meV_per_atom": 70}, "notes_on_the_results": {"notes": ["Through its 4 S, Cu shares corners with 3 In and 9 Cr. Through its 6 S, In shares edges with 6 Cr, and corners with 3 Cu and 3 Cr. Through its 4 S, Cr1 shares corners with 3 In and 9 Cr (Cr–S–Cr 122 to 125°). Through its 6 S, Cr2 shares edges with 2 In and 4 Cr, and corners with 3 Cu and 3 Cr (Cr–S–Cr 122 to 125°).", "The formation energy is relative to fcc Cu, tetragonal In, antiferromagnetic bcc Cr and orthorhombic S₈.", "The crystal lies 111 meV per atom above another structure of this formula, one built by analogy with a form of AgInCr₄S₈, in space group F-43m. That structure has a formation energy of −0.976 eV per atom and 18.2 Å³ per atom, and is listed with 14 atoms in its primitive cell. On its own mesh of k-points, that structure's gap is 1.1 eV in r²SCAN (a full calculation may find another magnetic order, and a gap that differs by about 1 eV).", "The InS in the mixture lies 5 meV per atom below a measured form, which is in space group Pnnm (COD 1540925).", "The Cr ions lie on a symmetry axis and, by a rough count from the net moment, may have their d level partly filled, and no run started from a Jahn–Teller distortion that alternates from ion to ion. So r²SCAN could have missed a gap that needs such a distortion, or an order of the orbitals or charges."]}, "run_times": {"relaxation_and_ground_state": ["The learned potential PET-OMat, first guess at the structure, which DFT may not use (14 atoms): 10 s on 4 vCPUs (AMD EPYC).", "r²SCAN single point (14 atoms, 50 k-points, spin-polarised): 20 s on 4 vCPUs (AMD EPYC).", "r²SCAN single point, 15 runs (spin-polarised): from 10 s (14 atoms, 6×6×6 k-mesh, light settings) to 75 s (28 atoms, 108 k-points, light settings) on 16 vCPUs, summing to 7.7 min.", "r²SCAN relaxation, 2 runs (spin-polarised): 24 s (14 atoms, 196 k-points, 6 steps) and 34 s (28 atoms, 108 k-points, 5 steps) on 16 vCPUs (AMD EPYC).", "r²SCAN single point with band energies, 2 runs (14 atoms, 392 k-points, spin-polarised): 25 s (bands at 3 k-points) and 46 s (bands at 111 k-points) on 16 vCPUs (AMD EPYC).", "Together these used 2.7 vCPU-hours."]}}